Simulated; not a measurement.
{"molecule": "BCl2(Me-amd)", "what": "The cross section and rate for the ionisation of dichloro(N,N'-dimethylacetamidinato)borane by electrons, with its polarisability, in the gas", "formula": "C4H9BCl2N2", "ligands": {"Me-amd": "N,N'-dimethylacetamidinato"}, "about": "Each species is calculated as one molecule in vacuum, in its lowest form found. Molecules are chosen to fill series, and some have never been made.", "series": ["The ions of MCl2(Me-amd), in the gas", "The ions of BCl2X, in the gas"], "method": {"structure": "The lowest form found of the neutral, a singlet, from starts that the learned potential OrbMol-v2 proposed. It was relaxed in ωB97X-D3(BJ), in PySCF.", "cross_section": "The binary-encounter-Bethe (BEB) model of Kim and Rudd (Phys. Rev. A 50, 3954), a formula with no fitted constant, on the binding and kinetic energies of Hartree–Fock orbitals from PySCF 2.15.1. Those are in def2-TZVP. The level with the largest share (99%) of the orbital that ωB97X-D3(BJ)'s ion lacks is moved to ωB97M-V's vertical ionisation energy, as is any that lies above that, and the others keep Hartree–Fock's energies, which are often too deep. The rates depend strongly on those levels, so they're rougher than the peak. It's the total over all the ions that a collision gives, but leaves out excitation followed by autoionisation. Orbitals of like energies are listed together. Atoms beyond Ne have that basis uncontracted, and SBKJC core potentials, after Huo and Kim (Chem. Phys. Lett. 319, 576). Ionisation from those cores is left out.", "on_G₀W₀'s_levels": "The same sum, on ωB97X-D3(BJ)'s orbitals in that basis, with their binding energies from PySCF's G₀W₀ (density-fitted, by analytic continuation), and with no level moved. Each estimates a band of the photoelectron spectrum, without spin–orbit coupling, though beyond about 20 eV a real band often breaks up into satellites. Levels that DFT puts deeper than 40 eV only keep DFT's energies, and are marked so. A level's make-up is Löwdin's, in the free atoms' orbitals.", "dipole_and_polarisability": "ωB97M-V without its VV10 term, in PySCF, with all electrons in x2c-TZVPPall and diffuse functions. The polarisability is the electronic part alone, from the dipole in small static fields."}, "checks_against_measurements": ["On 13 measured peak cross sections of main-group molecules (etchants, CO2 and halides of Si, Ga, Ge and Sn), BEB on Hartree–Fock's levels is off by a mean of 1.54 Å² (20.6%), and it misses the limits that were set beforehand (20% in values, 50% in their differences, and 85% of those with the right sign). Its mean signed error is -9.8%, and its largest is 3.71 Å². Its differences between related molecules are 38% off, and 10 of the 11 that are clearly not zero have the right sign. On those 13, BEB on G₀W₀'s levels is off by 22.7%, and misses the limits too. On 7 more (alcohols, oxides of nitrogen and C2H2), which are too few to judge, the two are off by 12.5% and 20.6%, or 16.1% and 19.5% with a rough value for SiMe4.", "The rates, and the cross sections away from the peak, aren't checked.", "On 240 measured photoelectron bands up to 20 eV, of 50 small closed-shell molecules with no metal (matched in order), G₀W₀ is off by a mean of 0.24 eV (1.6%) and at most 1.0 eV, which passes the limit of 3% that was set beforehand. On 58 measured first bands of closed shells, many with heavy atoms, G₀W₀ is off by a mean of 0.15 eV (1.3%) and at most 0.5 eV, which passes the limit of 3% that was set beforehand. Radicals' aren't checked.", "On 16 measured polarisabilities (of hydrides, halides, three metallocenes and OsO4), ωB97M-V is off by a mean of 0.31 Å³ (3.6%), which passes the limit of 6% that was set beforehand, as do its trends. It had no case like this one, so this counts as unchecked."], "vertical_ionisation_energy_eV": {"ωB97M-V": 8.71, "PBE0-D3(BJ)": 8.52, "r²SCAN-D4": 8.36, "B2GP-PLYP-D3(BJ)": 8.77, "CCSD(T)": 8.77}, "Hartree–Fock_orbitals_[binding_eV,kinetic_eV,electrons]": [[9.8, 45.0, 2, "moved to the ionisation energy"], [10.9, 25.2, 2], [11.5, 28.0, 4], [11.6, 26.2, 2], [12.5, 32.2, 2], [13.8, 32.9, 2], [14.3, 31.9, 2], [14.7, 29.5, 2], [15.9, 33.6, 4], [16.3, 28.0, 4], [16.5, 27.5, 2], [17.1, 33.6, 2], [18.2, 27.9, 2], [19.2, 33.6, 2], [19.3, 39.2, 2], [21.3, 39.6, 2], [24.7, 42.4, 2], [27.4, 37.7, 2], [28.3, 15.3, 2], [28.4, 36.1, 2], [29.4, 18.2, 2], [32.3, 51.3, 2], [36.8, 48.4, 2], [209.0, 296.9, 2], [307.5, 435.9, 8], [423.9, 601.7, 4]], "BEB_cross_section_Å²": {"10 eV": 0.192, "12 eV": 0.766, "15 eV": 2.77, "20 eV": 7.12, "30 eV": 14.0, "50 eV": 19.9, "70 eV": 21.3, "100 eV": 20.8, "200 eV": 16.5, "500 eV": 9.69, "1000 eV": 5.87}, "its_peak": {"eV": 76, "Å²": 21.3}, "BEB_rate_coefficient_for_Maxwellian_electrons_m³_per_s": {"kT = 2 eV": {"value": 4.9e-16, "with_the_methods'_highest_and_lowest_ionisation_energies": [4.8e-16, 5.5e-16]}, "kT = 3 eV": {"value": 3.9e-15, "with_the_methods'_highest_and_lowest_ionisation_energies": [3.9e-15, 4.2e-15]}, "kT = 5 eV": {"value": 2.6e-14, "with_the_methods'_highest_and_lowest_ionisation_energies": [2.6e-14, 2.7e-14]}, "kT = 10 eV": {"value": 1.4e-13, "with_the_methods'_highest_and_lowest_ionisation_energies": [1.4e-13, 1.4e-13]}}, "on_G₀W₀'s_levels": {"G₀W₀_levels_[binding_eV,kinetic_eV,electrons,make-up]": [[9.0, 46.8, 2, "76% N 2p"], [10.3, 25.5, 2, "98% Cl 3p"], [10.7, 30.6, 2, "77% Cl 3p"], [10.9, 27.1, 4, "86% Cl 3p"], [11.8, 33.0, 2, "43% Cl 3p, 24% C 2p"], [12.8, 33.9, 2, "35% Cl 3p, 20% C 2p"], [13.3, 32.6, 2, "26% C 2p"], [13.7, 29.2, 2, "33% C 2p, 24% Cl 3p"], [14.8, 38.4, 2, "44% C 2p, 25% N 2p"], [15.0, 29.9, 4, "45% C 2p, 26% H 1s"], [15.4, 27.8, 4, "55% C 2p, 30% H 1s"], [15.7, 33.8, 2, "44% C 2p, 20% Cl 3p"], [16.5, 28.2, 2, "47% C 2p, 29% N 2p"], [17.5, 33.6, 2, "40% C 2p, 33% N 2p"], [17.7, 40.0, 2, "39% C 2p, 26% N 2p"], [19.0, 39.8, 2, "28% N 2p, 22% C 2p"], [21.9, 44.1, 2, "32% C 2s, 29% H 1s"], [23.9, 15.4, 2, "80% Cl 3s"], [24.2, 38.5, 2, "38% C 2s, 28% N 2p"], [24.8, 18.7, 2, "64% Cl 3s"], [24.8, 37.3, 2, "45% C 2s, 22% H 1s"], [27.5, 51.8, 2, "45% N 2s, 21% C 2p"], [31.0, 49.1, 2, "40% N 2s, 26% C 2s"], [188.4, 296.5, 2, "99% B 1s", "DFT's"], [281.3, 435.5, 8, "99% C 1s", "DFT's"], [392.8, 601.3, 4, "100% N 1s", "DFT's"]], "BEB_cross_section_Å²": {"10 eV": 0.134, "12 eV": 1.07, "15 eV": 3.51, "20 eV": 8.79, "30 eV": 16.5, "50 eV": 22.8, "70 eV": 24.0, "100 eV": 23.3, "200 eV": 18.3, "500 eV": 10.6, "1000 eV": 6.42}, "its_peak": {"eV": 72, "Å²": 24.0}, "BEB_rate_coefficient_for_Maxwellian_electrons_m³_per_s": {"kT = 2 eV": 6e-16, "kT = 3 eV": 4.9e-15, "kT = 5 eV": 3.2e-14, "kT = 10 eV": 1.7e-13}, "agreement": "Its first level, at 8.99 eV, is 3% above ωB97M-V's vertical ionisation energy. Its peak is 13% above that on Hartree–Fock's levels, and its rate at kT = 3 eV is 24% above theirs."}, "in_ωB97M-V": {"dipole_moment_D": 6.51, "mean_polarisability_Å³": 16.0}, "atoms_in_ωB97X-D3(BJ)_Å": "B 0.000 0.000 0.000; Cl 1.171 0.278 1.365; Cl -0.819 -1.625 0.034; C 1.816 0.287 -2.109; N 0.570 0.432 -1.404; C -0.353 1.383 -1.441; C -0.619 2.409 -2.490; N -0.983 1.193 -0.289; C -2.292 1.600 0.148; H 1.954 -0.762 -2.410; H 1.831 0.913 -3.013; H 2.661 0.577 -1.463; H -0.386 3.410 -2.097; H -1.682 2.392 -2.771; H -0.011 2.225 -3.385; H -2.663 2.439 -0.461; H -3.005 0.763 0.075; H -2.250 1.928 1.198", "run_times": ["ωB97X-D3(BJ) relaxations of a neutral species, with its vibrations, and its single points in four functionals and with spin–orbit coupling, and its ions at that structure, its Hartree–Fock orbitals and its dipole in small fields, in PySCF (18 atoms): 960 s on 8 vCPUs (Intel Xeon).", "ωB97X-D3(BJ) single points of a neutral and its cation, with the neutral's Hartree–Fock orbitals and G0W0 levels, in PySCF (18 atoms): 228 s on 8 vCPUs (AMD EPYC)."]}